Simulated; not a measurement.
{"formula": "Cs2SrCuCl6", "space_group": "I4/mmm", "property": "band gap", "method": {"name": "HSE06, without phonons or spin–orbit coupling", "program": "dft", "known_error": "In our tests on 44 magnetic insulators of 3d metals, HSE06 missed the measured gap, mostly an edge of absorption, by 0.7 eV on average, and was usually too wide."}, "notes": ["Whether the gap is direct is judged in the zone of the magnetic cell, which is twice as large as the crystal's primitive cell and folds its bands.", "Excitations within a partly filled d shell can absorb light far below this gap.", "The remaining notes are on the crystal's structure and ground state.", "r²SCAN+rVV10 can choose the wrong magnetic order, or give one to a crystal that really has none."], "values": {"band_gap_eV": 2.93, "gap_type": "indirect, but nearly direct", "least_direct_gap_eV": 2.96, "sizes_of_the_largest_moments_within_atomic_spheres_μB": {"Cu": 0.7}}, "structure": {"cell": {"a": 7.265, "c": 11.103}, "sites": [["Cs", "4d", 0, 0.5, 0.25], ["Sr", "2a", 0, 0, 0], ["Cu", "2b", 0, 0, 0.5], ["Cl", "4e", 0, 0, 0.2516], ["Cl", "8h", 0.2755, 0.2755, 0]], "relaxed_in": "r²SCAN+rVV10", "starting_structure": "a calculated one from the Alexandria database"}, "ground_state": {"method": "r²SCAN+rVV10", "program": "dft", "energy_above_hull_meV_per_atom": 40, "band_gap_eV": 0.98, "magnetic_order": "antiferromagnetic"}, "run_times": {"this_property": ["HSE06 single point with band energies (20 atoms, 15 k-points, bands at 7 k-points, spin-polarised): 82 s on 16 vCPUs (Intel Xeon)."]}}